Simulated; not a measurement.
{"formula": "Ag2ZnGeS4", "space_group": "I-4", "property": "shifts of the vibrations at Γ with pressure", "method": {"name": "harmonic modes at Γ, from force constants by perturbation theory in r²SCAN, in cells with 2% less and more volume, with the shape and atoms relaxed", "program": "The DFT code, with our own scripts for the modes and their slopes", "known_error": "In our tests on 14 insulators without moments, half of 62 measured slopes, all under 10 cm⁻¹ per GPa, were met within 0.4, and nine in ten within 1.1."}, "notes": ["A Grüneisen parameter is −d ln ν/d ln V, and a slope is that times the frequency over the bulk modulus, both at zero pressure and 0 K.", "Under 50 cm⁻¹ neither a Grüneisen parameter nor a slope counts as a value, since a small error in the forces can change them much.", "In our tests, two codes' Grüneisen parameters differed by up to 0.15 for lines above 170 cm⁻¹, and mostly by up to 0.4 for those from 90 to 150, and none under 90 was compared. For a line near 90 cm⁻¹ that pressure softens fast, they were −5.9 and −4.4.", "Polar modes are taken at their transverse frequencies.", "The remaining notes are on the crystal's structure and ground state.", "r²SCAN puts Cu's and Ag's filled d levels too high, so such a compound's gap is typically 0.6 to 1.1 eV too narrow, and can close."], "values": {"highest_mode_slope_cm-1_per_GPa": 7.5, "highest_mode_gruneisen_parameter": 1.32, "least_gruneisen_parameter_of_modes_from_50_cm-1": 0.8, "modes": [{"frequency_cm-1": 31, "symmetry": "E", "allowed_in": "Raman and infrared", "gruneisen_parameter": null, "slope_cm-1_per_GPa": null, "kinetic_energy_and_motion": "Ag 80%"}, {"frequency_cm-1": 56, "symmetry": "B", "allowed_in": "Raman and infrared", "gruneisen_parameter": 1.2, "slope_cm-1_per_GPa": 1.0, "kinetic_energy_and_motion": "Ag 91%"}, {"frequency_cm-1": 63, "symmetry": "B", "allowed_in": "Raman and infrared", "gruneisen_parameter": 0.8, "slope_cm-1_per_GPa": 0.8, "kinetic_energy_and_motion": "Ag 49%, Zn 24%, Ge 16%"}, {"frequency_cm-1": 94, "symmetry": "E", "allowed_in": "Raman and infrared", "gruneisen_parameter": 1.3, "slope_cm-1_per_GPa": 1.8, "kinetic_energy_and_motion": "Ag 41%, Zn 29%, Ge 17%"}, {"frequency_cm-1": 148, "symmetry": "E", "allowed_in": "Raman and infrared", "gruneisen_parameter": 1.4, "slope_cm-1_per_GPa": 3.2, "kinetic_energy_and_motion": "Zn 32%, Ge 27%, S 21%"}, {"frequency_cm-1": 168, "symmetry": "B", "allowed_in": "Raman and infrared", "gruneisen_parameter": 1.3, "slope_cm-1_per_GPa": 3.4, "kinetic_energy_and_motion": "Zn 47%, S 26%, Ge 18%"}, {"frequency_cm-1": 216, "symmetry": "B", "allowed_in": "Raman and infrared", "gruneisen_parameter": 0.87, "slope_cm-1_per_GPa": 2.9, "kinetic_energy_and_motion": "S 73%, Ge 22%"}, {"frequency_cm-1": 220, "symmetry": "E", "allowed_in": "Raman and infrared", "gruneisen_parameter": 1.84, "slope_cm-1_per_GPa": 6.2, "kinetic_energy_and_motion": "S 83%"}, {"frequency_cm-1": 242, "symmetry": "A", "allowed_in": "Raman", "gruneisen_parameter": 1.42, "slope_cm-1_per_GPa": 5.2, "kinetic_energy_and_motion": "S 100%"}, {"frequency_cm-1": 274, "symmetry": "A", "allowed_in": "Raman", "gruneisen_parameter": 1.53, "slope_cm-1_per_GPa": 6.4, "kinetic_energy_and_motion": "S 100%"}, {"frequency_cm-1": 287, "symmetry": "E", "allowed_in": "Raman and infrared", "gruneisen_parameter": 1.59, "slope_cm-1_per_GPa": 6.9, "kinetic_energy_and_motion": "S 70%, Zn 20%; stretches Zn–S"}, {"frequency_cm-1": 309, "symmetry": "B", "allowed_in": "Raman and infrared", "gruneisen_parameter": 1.53, "slope_cm-1_per_GPa": 7.2, "kinetic_energy_and_motion": "S 88%; stretches Zn–S"}, {"frequency_cm-1": 358, "symmetry": "A", "allowed_in": "Raman", "gruneisen_parameter": 1.12, "slope_cm-1_per_GPa": 6.1, "kinetic_energy_and_motion": "S 100%; stretches Ge–S"}, {"frequency_cm-1": 368, "symmetry": "B", "allowed_in": "Raman and infrared", "gruneisen_parameter": 1.24, "slope_cm-1_per_GPa": 6.9, "kinetic_energy_and_motion": "S 73%, Ge 27%; stretches Ge–S"}, {"frequency_cm-1": 373, "symmetry": "E", "allowed_in": "Raman and infrared", "gruneisen_parameter": 1.32, "slope_cm-1_per_GPa": 7.5, "kinetic_energy_and_motion": "S 73%, Ge 26%; stretches Ge–S"}], "bulk_modulus_GPa": 66, "percent_change_of_axes_for_1_percent_of_volume": {"a": 0.28, "c": 0.45}}, "structure": {"cell": {"a": 5.743, "c": 10.414}, "sites": [["Ag", "2a", 0, 0, 0], ["Ag", "2c", 0, 0.5, 0.25], ["Zn", "2b", 0, 0, 0.5], ["Ge", "2d", 0, 0.5, 0.75], ["S", "8g", 0.2101, 0.2598, 0.6275]], "relaxed_in": "r²SCAN", "starting_structure": "a calculated one from the Materials Project"}, "ground_state": {"method": "r²SCAN", "program": "dft", "energy_above_hull_meV_per_atom": 0, "magnetic_order": "none"}, "notes_on_the_results": {"notes": ["A separate calculation of its harmonic spectrum, by frozen waves, found no imaginary mode at its own wavevectors."]}, "run_times": {"this_property": ["r²SCAN relaxation in a fixed cell, 7 runs (8 atoms, 245 k-points): from 6 s (1 step) to 11 s (2 steps) on 16 vCPUs (AMD EPYC), summing to 56 s.", "r²SCAN DFPT Γ-point phonons with their ground state, 4 runs (8 atoms): from 22 s (128 k-points) to 70 s (576 k-points) on 16 vCPUs (AMD EPYC), summing to 3.8 min.", "Together these used 75 vCPU-minutes."]}}